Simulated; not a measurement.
{"formula": "NaCaY(SO4)3", "space_group": "R3c", "property": "Bader charges", "method": {"name": "r²SCAN, with Bader's analysis of the density", "program": "our DFT code", "known_error": "In our tests on over 100 crystals, our DFT code's and VASP's mean charges of an element differed by 0.01 e in the median, and by about 0.3 e at most, in perchlorates, where our DFT code's match a calculation with all the electrons."}, "notes": ["A Bader charge is not an oxidation state: in a salt it's usually smaller, and in an alloy it also counts how the atoms share the space.", "Our own script averages the atoms' charges, and gives any maximum of the density on a bond between two like atoms of a non-metal or metalloid to those atoms.", "The remaining notes are on the crystal's structure and ground state.", "The gap in r²SCAN is typically 20 to 30% too narrow, by our tests."], "values": {"mean_charges_e": {"Na": 0.92, "Ca": 1.69, "Y": 2.39, "S": 4.13, "O": -1.45}, "mean_basin_volumes_Å3": {"Na": 10.2, "Ca": 11.8, "Y": 12.9, "S": 3.5, "O": 17.9}}, "structure": {"cell": {"a": 9.06, "c": 23.423}, "sites": [["Na", "6a", 0, 0, 0.0013], ["Ca", "6a", 0, 0, 0.1459], ["Y", "6a", 0, 0, 0.3501], ["S", "18b", -0.0049, 0.3001, 0.2474], ["O", "18b", -0.0166, 0.2051, 0.1957], ["O", "18b", 0.0078, 0.1859, 0.9176], ["O", "18b", 0.1312, 0.455, 0.9656], ["O", "18b", 0.1519, 0.4668, 0.2464]], "relaxed_in": "r²SCAN", "starting_structure": "a calculated one from the Materials Project"}, "ground_state": {"method": "r²SCAN", "program": "our DFT code", "energy_above_hull_meV_per_atom": 36, "magnetic_order": "none"}, "notes_on_the_results": {"notes": ["The basins leave out 6% of the cell, where the density is under 0.001 electrons per bohr³."]}, "run_times": {"this_property": ["Our DFT code, r²SCAN single point with Bader charges (36 atoms, 4×4×4 k-mesh): 32 s on 16 vCPUs (Intel Xeon)."]}}